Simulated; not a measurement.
{"material": "amorphous Y₀.₇Al₀.₃O₁.₂₉N₀.₁₄ on 4H-SiC", "family": "amorphous insulators on GaN and silicon carbide", "design": {"channel": "4H-SiC", "host": "Y", "guest": "Al", "share": 0.3, "nitrogen": 0.1}, "what": "band alignment of amorphous Y₀.₇Al₀.₃O₁.₂₉N₀.₁₄ on 4H-SiC(0001)", "method": "The line-up is the mean of 10 stacks in r²SCAN, and the insulator's edges are the median of 6 vibrating cells in dielectric-dependent PBE0. All were quenched with the learned potential PET-MAD. The channel's edges are HSE06's, with spin–orbit coupling. The code is our DFT code, but for the channel's lattice and spin–orbit shift and the permittivity, which are VASP's. The interfaces are abrupt, with no interlayer. A stack has a gap if r²SCAN gives it over 0.3 eV at its one k-point. The others are averaged in, and the barriers are unsound if they are the majority. The optical permittivity is from r²SCAN in VASP.", "check_against_measurements": {"summary": "Barriers for holes were compared with 18 photoemission values from three groups, mostly of simple oxides on GaN. A change of insulator within one group's values was 0.63 eV off, against 1.03 eV for predicting no change, but among the metal oxides alone it was hardly better than predicting no change. Barriers for electrons failed the same check (1.6 eV off, no better than no change), and oxynitrides, the interface's own dipole and the other properties are unchecked.", "properties": {"barrier for holes": {"bar": "missed, with an error in a change of 0.63 eV, where 0.5 was allowed and predicting no change gives 1.03", "least_change_taken_as_resolved": "0.65 eV"}}, "failed": {"barrier for electrons": "an error in a change of 1.63 eV, against a bar of 0.50 and 1.60 for predicting no change"}}, "known_limit": "Against 12 measured cases on GaN and SiC, ten of this method's conduction edges were within about 0.8 eV, as often high as low. MgO's was about 3 eV too low, and that of an oxide of Al and Ti 1.5 eV too high. So a change in the barrier for electrons between insulators was no better than predicting none.", "caveats": ["By our own rule, a cell is partly crystallised if its cations' strongest Bragg peak is over half a perfect crystal's. Glassy ones have 0.15 to 0.4 of it, and some lie between.", "The hybrid's gaps of these glasses can miss those of real films by about 2 eV either way. Silica's is 9.9 eV against a measured 8.9 (Afanas'ev and Stesmans, 2000), and MgO's barriers on GaN are 2.3 eV for holes and 0.1 for electrons, against a measured 1.2 and 2.8 (Supardan and colleagues, 2019)."], "percent_of_stacks_with_a_gap": 100.0, "channel_gap_ev": 3.137, "values": {"electron_barrier_ev": 0.414, "hole_barrier_ev": 1.531, "insulator_gap_ev": 5.082, "density_g_cm3": 4.453, "optical_permittivity": 3.676}, "standard_errors_of_sampling": {"electron_barrier_ev": 0.119, "hole_barrier_ev": 0.129, "insulator_gap_ev": 0.16, "density_g_cm3": 0.048, "optical_permittivity": 0.034}, "partly_crystallised_but_counted_with_the_rest": {"stacks": "0 of 10", "cells_of_the_glass": "0 of 6"}, "definitions": "The barrier for holes is the channel's valence edge less the insulator's, and that for electrons is the insulator's conduction edge less the channel's. By our own rule, the glass's valence edge passes over one filled level for every 20 anions, which in oxides usually puts it 0.2 to 0.7 eV under the highest, and with nitrogen can put it further. Its conduction edge passes over up to as many empty levels that are spread over fewer than ten atoms.", "run_times": ["r²SCAN and HSE06 on the channel's crystal in our DFT code (8 atoms): 8 s on 16 vCPUs (Intel Xeon).", "melt, quench and vibrations of the glass with PET-MAD, 6 runs (107 atoms): 1,390 to 1,645 s each on 4 vCPUs (AMD EPYC).", "r²SCAN relaxation of the glass in our DFT code, 6 runs (107 atoms): 167 to 929 s each on 16 vCPUs (Intel Xeon).", "levels of the glass in our DFT code, once with HSE06 and twice with dielectric-dependent PBE0, 6 runs (107 atoms): 273 to 462 s each on 16 vCPUs (Intel Xeon).", "melt and quench of the insulator on the channel with PET-MAD, 10 runs (279 atoms): 945 to 4,989 s each on 16 vCPUs (AMD EPYC).", "r²SCAN relaxation of the stack in our DFT code, 10 runs (375 atoms): 290 to 683 s each on 16 vCPUs (Intel Xeon)."]}